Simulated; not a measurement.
{"formula": "KCu2H3Se2O10", "space_group": "C2/m", "property": "surface energy and band edges", "of": {"face": "(1 1 -2)", "terminations": ["half a plane of O, with O (out of HO2) at 0.42 Å, KSe (out of KCuHSe2O2) at 1.13 Å, O (out of HO2) at 1.85 Å, half a plane of O at 2.29 Å and Cu at 2.81 Å beneath it as cut", "half a plane of O, with HO (out of HO2) at 0.41 Å, CuHSeO2 (out of KCuHSe2O2) at 1.13 Å, HO (out of HO2) at 1.85 Å, half a plane of O at 2.29 Å and Cu at 2.81 Å beneath it as cut"]}, "method": {"name": "r²SCAN on a slab, with HSE06 for the band edges that are marked so", "program": "dft", "known_error": "Magnets with a gap are untested, and on ten faces of other crystals ionisation energies were on average 0.8 eV too low in r²SCAN and 0.4 eV off in HSE06, and up to 1.7 and 1.1 too low."}, "notes": ["The slab was started in the crystal's magnetic order, and no other was tried at the face.", "The band edges are the crystal's own, and leave out the face's states in the gap, which either side may hold.", "The moments are sizes, for each element's outermost atoms, however deep those lie. Each is within a sphere whose radius is about 0.4 of its atom's shortest bond, so a change in that bond at the face changes the value by that alone.", "The cut isn't flat, but goes round some atoms.", "The cut breaks 9.8 K–O (2.72 to 2.83 Å) and 4.9 Cu–O (1.94 to 2.34 Å) bonds per nm², besides 4.9 H···O (1.93 Å) hydrogen bonds, for the two new faces together.", "The slab's two sides differ, so its energy and stress are their means, and any pair of numbers is in the order of the terminations.", "The slab's atoms weren't shaken in DFT, so any distortion that orders the orbitals at the face may have been missed. In our tests with a U on six faces whose ions have a choice of orbitals, shaking lowered two surface energies, by 12 and 23%.", "The slab is bare and stoichiometric. A learned potential (PET-OMat) chose its cut and starting positions, from which r²SCAN relaxed it, with its middle held. A reconstruction may have been missed.", "The remaining notes are on the crystal's structure and ground state.", "r²SCAN can choose the wrong magnetic order, or give one to a crystal that really has none."], "caution": "Some of these results are doubtful; see the notes after them.", "values": {"mean_surface_energy_J_per_m2": 0.43, "ionisation_energy_eV": [6.57, 7.22], "electron_affinity_eV": [5.49, 6.14], "ionisation_energy_hse06_eV": [8.22, 8.9], "electron_affinity_hse06_eV": [4.33, 5.01], "filled_surface_states_above_valence_top_eV": 0.21, "mean_tensile_surface_stress_averaged_over_directions_N_per_m": 0.0, "outer_atoms_move_out_from_slab_middle_A": [{"O": -0.57}, {"O": -0.26}], "moment_within_spheres_of_topmost_atoms_μB": [{"Cu": 0.68}, {"Cu": 0.66}], "their_moment_within_spheres_in_the_crystal_μB": [{"Cu": 0.72}, {"Cu": 0.72}]}, "structure": {"cell": {"a": 9.129, "b": 6.422, "c": 7.897, "beta": 117.76}, "sites": [["K", "2a", 0, 0, 0], ["Cu", "4f", 0.25, 0.25, 0.5], ["H", "2c", 0, 0, 0.5], ["H", "4i", 0.197, 0, 0.7066], ["Se", "4i", 0.4229, 0, 0.2119], ["O", "4i", 0.1508, 0, 0.5673], ["O", "4i", 0.3024, 0, 0.9829], ["O", "4i", 0.3134, 0, 0.329], ["O", "8j", 0.0412, 0.2876, 0.2709]], "relaxed_in": "r²SCAN", "starting_structure": "a calculated one from the Materials Cloud three-dimensional crystals database, as copied in the data set Massive Atomic Diversity", "slab": {"atoms": 108, "thickness_A": 20.2, "surface_cell": {"a": 5.58, "b": 10.94, "gamma": 86.0}}}, "ground_state": {"method": "r²SCAN", "program": "dft", "energy_above_hull_meV_per_atom": 0, "magnetic_order": "ferromagnetic", "kind_of_order_is_decided_in_this_method": false}, "notes_on_the_results": {"notes": ["The surface energy isn't converged with thickness, or else the two slabs' spins or orbitals are in different states: a thinner slab gives 0.5 J/m².", "Relaxed in a learned potential, the crystal itself gains a little by distorting, which may have lowered this surface energy by up to 0.03 J/m².", "The surface stress isn't converged with thickness: a thinner slab gives 0.4 N/m.", "Another cut of this face, which the learned potential puts about as low or lower, wasn't calculated to the end or failed a check.", "The remaining notes are on the crystal's structure and ground state.", "The magnetic order is undecided, since the lowest states are too close to rank with confidence.", "Without a U, the gap in r²SCAN of a compound with moments on an open d shell can be several times too narrow."]}, "run_times": {"this_property": ["The learned potential PET-OMat, first guess at the structure, which DFT may not use (18 atoms): 8 s on 4 vCPUs (Intel Xeon).", "The learned potential PET-OMat, screening and relaxations of candidate slabs, 5 runs (at most 96 atoms): from 88 s (1 face) to 12 min (12 faces) on 16 vCPUs (AMD EPYC), summing to 22 min.", "r²SCAN single point, 24 runs (spin-polarised): from 17 s (18 atoms, 96 k-points) to 12 min (72 atoms, 70 k-points, cell with vacuum) on 16 vCPUs, summing to 90 min.", "r²SCAN single point, 4 runs (18 atoms, spin-polarised): from 20 s (60 k-points) to 31 s (72 k-points) on 4 vCPUs (AMD EPYC), summing to 1.7 min.", "r²SCAN relaxation in a fixed cell, 5 runs (spin-polarised, cell with vacuum): from 81 s (72 atoms, 6 k-points, 6 steps) to 6.2 min (108 atoms, 12 k-points, 8 steps) on 16 vCPUs (AMD EPYC), summing to 18 min.", "r²SCAN single point with band energies, 2 runs (spin-polarised, cell with vacuum): 6.1 min (108 atoms, 18 k-points, bands at 22 k-points) and 9.8 min (72 atoms, 70 k-points, bands at 29 k-points) on 16 vCPUs (AMD EPYC).", "r²SCAN single point with band energies (18 atoms, 45 k-points, bands at 1 k-point, spin-polarised): 12 s on 4 vCPUs (AMD EPYC).", "HSE06 single point with band energies (18 atoms, 45 k-points, bands at 2 k-points, spin-polarised): 45 s on 16 vCPUs (AMD EPYC).", "HSE06 single point, 2 runs (spin-polarised, cell with vacuum): 6.3 min (54 atoms, 12 k-points) and 7.2 min (72 atoms, 6 k-points) on 16 vCPUs (AMD EPYC).", "Together these used 43 vCPU-hours.", "These runs were for 6 cuts of its faces together."]}}